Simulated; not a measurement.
{"formula": "ZnAu2F8", "space_group": "P2_1/c", "property": "Seebeck coefficient against doping and temperature", "of": {"carriers": "holes"}, "method": {"name": "Boltzmann equation at a constant relaxation time, on HSE06's bands with spin–orbit coupling, as our own script fitted them to its levels and r²SCAN's", "program": "The DFT code and BoltzTraP2 26.3.1", "known_error": "In our only tests with gaps over 1 eV in r²SCAN, on three oxides and TiCoSb, whose gaps reach 2.2 eV, it fell short of all 14 measured coefficients, typically by a third. Our checks add no k-points between the lines that a note describes, so a value can occasionally be off by several times what they show, above all where many bands cross near an edge, as in a supercell."}, "notes": ["Each mass is that of one parabolic band with as many holes and the same conductivity or Seebeck coefficient.", "While one sign of carrier conducts, the coefficient depends on how the relaxation time changes with energy, and not on its length. The second set of values has scattering in proportion to the density of states, which in doped crystals missed measurements by more, nearly always falling short, and sometimes had the wrong sign.", "Doping only moves the Fermi level in the static crystal's bands, which is crude at 10²¹ per cm³. Phonon drag and polarons are left out, and whether the crystal can be so doped or so heated isn't calculated.", "The remaining notes are on the crystal's structure and ground state.", "In our tests on compounds of Rh, Ir, Pd, Pt or Au with oxygen or a halogen, the gap in r²SCAN was typically 30 to 50% narrower than HSE06's, which may itself be too wide."], "caution": "Some of these results are doubtful; see the notes after them.", "structure": {"cell": {"a": 5.517, "b": 5.509, "c": 10.777, "beta": 109.73}, "sites": [["Zn", "2a", 0, 0, 0], ["Au", "4e", 0.3673, 0.2057, 0.3367], ["F", "4e", 0.0674, 0.1004, 0.1914], ["F", "4e", 0.1657, 0.2052, 0.4561], ["F", "4e", 0.329, 0.6902, 0.5199], ["F", "4e", 0.4357, 0.7006, 0.2783]], "relaxed_in": "r²SCAN", "starting_structure": "a measured one from the Crystallography Open Database"}, "values": {"net_doping_per_cm3": [1e+18, 1e+19, 1e+20, 1e+21], "seebeck_coefficient_microvolt_per_K": {"300 K": [789, 590, 392, 193], "600 K": [841, 642, 444, 245], "900 K": [864, 665, 467, 267]}, "seebeck_coefficient_with_scattering_by_density_of_states_microvolt_per_K": {"300 K": [781, 582, 384, 184], "600 K": [827, 628, 430, 230], "900 K": [856, 657, 459, 260]}, "seebeck_coefficient_by_axis_microvolt_per_K": {"best conducting": {"300 K": [793, 594, 396, 195], "600 K": [842, 643, 445, 245], "900 K": [863, 665, 466, 267]}, "second": {"300 K": [756, 558, 360, 170], "600 K": [829, 631, 433, 237], "900 K": [860, 661, 463, 264]}, "third": {"300 K": [752, 554, 356, 165], "600 K": [842, 644, 446, 252], "900 K": [889, 691, 493, 296]}}, "conductivity_over_relaxation_time_1e18_per_ohm_m_s": {"300 K": [0.0046, 0.046, 0.46, 4.5], "600 K": [0.004, 0.04, 0.39, 3.8], "900 K": [0.0033, 0.033, 0.33, 3.2]}, "conductivity_over_relaxation_time_by_axis_1e18_per_ohm_m_s": {"best conducting": {"300 K": [0.013, 0.13, 1.3, 12], "600 K": [0.011, 0.11, 1.1, 11], "900 K": [0.0091, 0.091, 0.91, 8.8]}, "second": {"300 K": [0.0011, 0.011, 0.11, 0.93], "600 K": [0.00079, 0.0079, 0.078, 0.74], "900 K": [0.00064, 0.0064, 0.063, 0.61]}, "third": {"300 K": [0.00031, 0.003, 0.03, 0.26], "600 K": [0.00022, 0.0022, 0.022, 0.21], "900 K": [0.0002, 0.002, 0.02, 0.2]}}, "fermi_level_below_the_valence_band_top_eV": {"300 K": [-0.18, -0.12, -0.06, 0.01], "600 K": [-0.41, -0.29, -0.17, -0.04], "900 K": [-0.65, -0.47, -0.29, -0.11]}, "conductivity_mass_in_electron_masses": {"300 K": [6.1, 6.1, 6.1, 6.2], "600 K": [7.1, 7.1, 7.2, 7.3], "900 K": [8.5, 8.5, 8.5, 8.8]}, "seebeck_mass_in_electron_masses": {"300 K": [9.9, 9.9, 9.8, 9.0], "600 K": [7.4, 7.4, 7.3, 7.0], "900 K": [5.9, 5.9, 5.8, 5.6]}, "highest_power_factor_over_relaxation_time_1e10_W_per_m_K2_s": {"300 K": 17, "600 K": 23, "900 K": 23}, "doping_at_that_power_factor_per_cm3": {"300 K": 1e+21, "600 K": 1e+21, "900 K": 1e+21}, "seebeck_coefficient_at_that_power_factor_microvolt_per_K": {"300 K": 193, "600 K": 245, "900 K": 267}, "gap_of_these_bands_eV": 3.85}, "ground_state": {"method": "r²SCAN", "program": "dft", "energy_above_hull_meV_per_atom": 0, "magnetic_order": "none"}, "notes_on_the_results": {"notes": ["The holes are so heavy that they may hop rather than move in bands, which the calculation assumes.", "The bands are r²SCAN's, corrected by a fit to HSE06's own levels at 36 k-points. Near the edges the fit misses a point that is left out of it by about 6 meV, on average.", "The bands have a gap of 3.85 eV, against a gap of 2.22 eV in r²SCAN with spin–orbit coupling.", "Within 0.3 eV of their top, the valence bands have maxima at the zone-boundary point k = (0, 0.5, 0.5) (one valley, shared by 2 bands), at the zone-boundary point k = (0.5, 0.5, −0.5) (one valley, 0.09 eV lower) and at the zone-boundary point k = (0.5, 0.5, 0) (one valley, 0.10 eV lower). Here k is in the reciprocal axes of the conventional cell. Valleys with a barrier of under 15 meV between them count as one. Where two bands cross, the interpolation can make the crossing look like a valley.", "The sums count the calculated bands' states within 1.2 eV of the band edges, with BoltzTraP2's limit on the Fermi function's argument (fd._FD_XMAX) set to 60. For the second set, our script finds the mean squared velocity at each energy in bins of 0.005 meV, on up to eight randomly shifted k-meshes.", "BoltzTraP2 interpolated the bands from 971 k-points that symmetry leaves distinct, and misses further points near the edges by about 1 meV. The crystal's lattice planes lie up to 10.1 Å apart, so each k-point near a band edge was put on a line of 16 across the zone, at right angles to those planes. As a check, the sums were repeated with lines of half as many, and with a Fourier series that is smoother from one line to the next, each time with other random shifts. That changes the given tables of Seebeck coefficients and conductivities by 1% or less, with a coefficient's size taken as at least 86 μV/K and at most 500.", "The values without an axis are for grains of all orientations side by side. In so low a symmetry the axes are the conductivity's principal ones, which are found anew at each doping and temperature. It can conduct under 5% as well along the third as it does at best, so the coefficient there is of little use.", "The highest power factor is sought among the dopings of 10¹⁷ to 10²¹ per cm³ that give the coefficient the carriers' own sign, and leave the Fermi level within 0.5 eV of the gap. At 300, 600 and 900 K it is still rising at one of those limits.", "The remaining notes are on the crystal's structure and ground state.", "Learned potentials relaxed some other structures of this formula and put them higher, and DFT didn't calculate them, so one may still be lower."]}, "run_times": {"this_property": ["r²SCAN+SOC single point with band energies, 6 runs (22 atoms, 36 k-points): from 14 s (bands at 6 k-points) to 59 s (bands at 60 k-points) on 16 vCPUs (AMD EPYC), summing to 3.8 min.", "Gaussian-process model of a hybrid's correction to the bands, 3 runs: 2 s each on 4 vCPUs, summing to 6 s.", "HSE06+SOC single point with band energies, 4 runs (22 atoms, 12 k-points, light settings): from 65 s (bands at 6 k-points) to 88 s (bands at 9 k-points) on 32 vCPUs (AMD EPYC), summing to 5.0 min.", "r²SCAN+SOC single point with band energies, 11 runs (22 atoms, 36 k-points): from 49 s to 3.0 min (both of those: bands at 71 k-points) on 16 vCPUs (Intel Xeon), summing to 20 min.", "BoltzTraP2, band interpolation and Boltzmann transport, 3 runs (22 atoms, 16 bands): from 26 s (495 irreducible k-points) to 34 s (971 irreducible k-points) on 4 vCPUs (AMD EPYC), summing to 94 s.", "BoltzTraP2, band interpolation and search for valleys (22 atoms, 16 bands, 192 irreducible k-points): 3 s on 4 vCPUs (AMD EPYC).", "Together these used 9.2 vCPU-hours."]}}